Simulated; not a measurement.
{"series": "Capture at the levels of As_Ga in β-Ga₂O₃", "what_changes": "the charge", "about": "These values are gathered from the members' own records, and the series may have further members that aren't given here. A pair of members is compared in the methods that have both. The methods disagree on it if two put it in opposite orders, each by more than any stated margin, and it's otherwise too close to tell if one is within that margin. Signs are counted likewise. A percentage is null where the mean size is within the margin. Agreement between methods doesn't show that they're right.", "quantities": [{"quantity": "the level above the valence band, in eV", "methods_and_checks": ["DFT, in supercells of 120 to 224 sites, with the screened hybrid HSE06, r²SCAN with 1/ε∞ of exact exchange (DD-r²SCAN), the middle-range hybrid HISS and plain r²SCAN. Each has its own band edges and its own curves, along the line between the two charges' minima. A small v is a vacancy. HSE06's levels passed their lab check, missing 55 measured ones, mostly in Si, Ge and GaN, by 0.13 eV on average (10% of the gap), while HISS's and r²SCAN's failed it. HSE06's differences within a host missed by 0.14 eV, nearly their own mean size, its only three in oxides were about 0.4 eV too shallow, and no gate oxide or silicon nitride was checked."], "members": [{"member": "(+2/+1)", "note": "It lies on site 1 of Ga's 2 kinds (4 O at a mean 1.84 Å in the crystal). +1 is never the stable charge.", "HSE06": 3.62, "DD-r²SCAN": 4.37, "HISS": 4.47, "r²SCAN": 2.56}, {"member": "(+1/0)", "note": "It lies on site 2 of Ga's 2 kinds (6 O at a mean 2.00 Å in the crystal). +1 is never the stable charge. Its own record has further notes.", "HSE06": 2.64, "DD-r²SCAN": 3.33, "HISS": 3.18, "r²SCAN": 1.83}], "agreement": {"margin": 0.03, "all methods": {"on_each_member's_sign": {"disagree": 0}, "on_each_pair's_order": {"disagree": 0}}, "DD-r²SCAN against HSE06": {"on_each_member's_sign": {"disagree": 0}, "on_each_pair's_order": {"disagree": 0}, "mean_difference": 0.72, "mean_absolute_difference_as_percent_of_the_mean_size": 23.0, "mean_absolute_difference_in_changes_between_members_as_percent_of_their_mean_size": 6.1}, "HISS against HSE06": {"on_each_member's_sign": {"disagree": 0}, "on_each_pair's_order": {"disagree": 0}, "mean_difference": 0.695, "mean_absolute_difference_as_percent_of_the_mean_size": 22.2, "mean_absolute_difference_in_changes_between_members_as_percent_of_their_mean_size": 31.6}, "r²SCAN against HSE06": {"on_each_member's_sign": {"disagree": 0}, "on_each_pair's_order": {"disagree": 0}, "mean_difference": -0.935, "mean_absolute_difference_as_percent_of_the_mean_size": 29.9, "mean_absolute_difference_in_changes_between_members_as_percent_of_their_mean_size": 25.5}}}, {"quantity": "the mean of the two charges' relaxation energies, in eV", "methods_and_checks": ["DFT, in supercells of 120 to 224 sites, with the screened hybrid HSE06, r²SCAN with 1/ε∞ of exact exchange (DD-r²SCAN), the middle-range hybrid HISS and plain r²SCAN. Each has its own band edges and its own curves, along the line between the two charges' minima. A small v is a vacancy. These missed their lab check: 20 in HSE06, mostly in GaN, were too large by 0.17 eV on average (53% of their mean), as an offset and not a factor, though changes within a host were good to 28%."], "members": [{"member": "(+2/+1)", "note": "It lies on site 1 of Ga's 2 kinds (4 O at a mean 1.84 Å in the crystal). +1 is never the stable charge. HSE06's, DD-r²SCAN's, HISS's and r²SCAN's rest on an extended curve.", "HSE06": 1.93, "DD-r²SCAN": 2.27, "HISS": 2.4, "r²SCAN": 1.68}, {"member": "(+1/0)", "note": "It lies on site 2 of Ga's 2 kinds (6 O at a mean 2.00 Å in the crystal). +1 is never the stable charge. Its own record has further notes.", "HSE06": 1.25, "DD-r²SCAN": 1.4, "HISS": 1.48, "r²SCAN": 1.09}], "agreement": {"margin": 0.03, "all methods": {"on_each_member's_sign": {"disagree": 0}, "on_each_pair's_order": {"disagree": 0}}, "DD-r²SCAN against HSE06": {"on_each_member's_sign": {"disagree": 0}, "on_each_pair's_order": {"disagree": 0}, "mean_difference": 0.245, "mean_absolute_difference_as_percent_of_the_mean_size": 15.4, "mean_absolute_difference_in_changes_between_members_as_percent_of_their_mean_size": 27.9}, "HISS against HSE06": {"on_each_member's_sign": {"disagree": 0}, "on_each_pair's_order": {"disagree": 0}, "mean_difference": 0.35, "mean_absolute_difference_as_percent_of_the_mean_size": 22.0, "mean_absolute_difference_in_changes_between_members_as_percent_of_their_mean_size": 35.3}, "r²SCAN against HSE06": {"on_each_member's_sign": {"disagree": 0}, "on_each_pair's_order": {"disagree": 0}, "mean_difference": -0.205, "mean_absolute_difference_as_percent_of_the_mean_size": 12.9, "mean_absolute_difference_in_changes_between_members_as_percent_of_their_mean_size": 13.2}}}, {"quantity": "the classical barrier to capturing an electron, in eV, where the level is in the gap and the curves give one under 2.5", "methods_and_checks": ["DFT, in supercells of 120 to 224 sites, with the screened hybrid HSE06, r²SCAN with 1/ε∞ of exact exchange (DD-r²SCAN), the middle-range hybrid HISS and plain r²SCAN. Each has its own band edges and its own curves, along the line between the two charges' minima. A small v is a vacancy. These missed their lab check: half of 16 in HSE06 were 0.12 to 2.3 eV where the measured activation energy is under 0.09, so a high one doesn't show that the real capture is slow."], "members": [{"member": "(+2/+1)", "note": "It lies on site 1 of Ga's 2 kinds (4 O at a mean 1.84 Å in the crystal). +1 is never the stable charge. HSE06's, DD-r²SCAN's, HISS's and r²SCAN's rest on an extended curve."}, {"member": "(+1/0)", "note": "It lies on site 2 of Ga's 2 kinds (6 O at a mean 2.00 Å in the crystal). +1 is never the stable charge. Its own record has further notes. HSE06's and r²SCAN's rest on an extended curve.", "HSE06": 0.02, "r²SCAN": 0.0}]}, {"quantity": "the classical barrier to capturing a hole, in eV, where the level is in the gap and the curves give one under 2.5", "methods_and_checks": ["DFT, in supercells of 120 to 224 sites, with the screened hybrid HSE06, r²SCAN with 1/ε∞ of exact exchange (DD-r²SCAN), the middle-range hybrid HISS and plain r²SCAN. Each has its own band edges and its own curves, along the line between the two charges' minima. A small v is a vacancy. These missed their lab check: half of 16 in HSE06 were 0.12 to 2.3 eV where the measured activation energy is under 0.09, so a high one doesn't show that the real capture is slow."], "members": [{"member": "(+2/+1)", "note": "It lies on site 1 of Ga's 2 kinds (4 O at a mean 1.84 Å in the crystal). +1 is never the stable charge.", "r²SCAN": 0.08}, {"member": "(+1/0)", "note": "It lies on site 2 of Ga's 2 kinds (6 O at a mean 2.00 Å in the crystal). +1 is never the stable charge. Its own record has further notes."}]}]}